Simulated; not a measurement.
{"formula": "Cu3CrS4", "space_group": "P-43m", "property": "magnetic moments under pressure", "method": {"name": "r²SCAN, from cells of slightly less and more volume with the shape and atoms relaxed, at 0 K", "program": "dft", "known_error": "In our tests of r²SCAN on three strongly magnetic metals, the net moment's fall with pressure was within 12% of the measured one in two of them, but three times too small in YFe₂, and in 29 crystals whose d ln m/d ln V was 1 or more, another meta-GGA found no magnetic order in half, and typically differed by a factor of two in the rest."}, "notes": ["The remaining notes are on the crystal's structure and ground state.", "Without a U, r²SCAN can turn an insulating sulfide or selenide with moments into a metal, as r²SCAN did GaV₄S₈ in our tests, though most such metals had no gap in HSE06 either.", "r²SCAN can give a metal moments that are too large, or that the real one lacks, and can choose the wrong order."], "structure": {"cell": {"a": 5.382}, "sites": [["Cu", "3c", 0, 0.5, 0.5], ["Cr", "1b", 0.5, 0.5, 0.5], ["S", "4e", 0.2655, 0.2655, 0.2655]], "relaxed_in": "r²SCAN", "starting_structure": "a calculated one, made by putting other elements into a structure from the Materials Project or the Crystallography Open Database and relaxing it with the learned potential PET-OMat"}, "values": {"log_moment_slope_with_log_volume": 0.47, "hydrostatic_bulk_modulus_GPa": 45.3}, "ground_state": {"method": "r²SCAN", "program": "dft", "energy_above_hull_meV_per_atom": 46, "magnetic_order": "ferromagnetic"}, "notes_on_the_results": {"notes": ["With 2% less and more volume (steps of 0.02 in ln V), and the shape and atoms relaxed, in the same magnetic order, the pressure changes by +0.94 and −0.87 GPa, which is a bulk modulus of 45.3 GPa.", "The integral of the spin density's size, which is 0.27 μB per atom, changes by −0.94% when squeezed and by +0.95% when stretched, so d ln m/d ln V is 0.47. The net moment doesn't change."]}, "run_times": {"this_property": ["r²SCAN relaxation in a fixed cell, 3 runs (8 atoms, 9×9×9 k-mesh, spin-polarised): from 10 s (1 step) to 20 s (3 steps) on 16 vCPUs (AMD EPYC), summing to 47 s."]}}